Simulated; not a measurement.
{"material": "amorphous SiO₂/largely crystalline HfO₂ with an oxide layer of 75% Dy and 25% Sn", "family": "dipole layers between amorphous silica and largely crystalline hafnia", "design": {"dopant": "Dy", "codopant": "Sn", "share": 25}, "added_cations_1e14_per_cm2": {"Dy": 5.44, "Sn": 1.81}, "method": "Learned potentials made this structure. NEP89 quenched the two films, and PET-MAD relaxed them, and then, with every mass set to 25 u, melted the middle of the stack at 5000 K, held it at 3200 K for 4.5 ps, cooled it to 1400 K in 9 ps and then to 100 K, and relaxed it. r²SCAN in our DFT code at 500 eV (PAW, Γ point, dipole correction) then relaxed it for up to 12 steps, towards 0.12 eV/Å. Atoms tagged 0 stayed where the potentials put them, and those tagged 2 moved as one body. The undoped stacks' and crystalline oxides' values were calculated beforehand in our DFT code, with the same PAW files. A threshold shift is the vacuum step of a blank, which is the same stack with a layer of HfO₂, less this stack's. The learned potential is poor for open 4f shells, so it melted Y in place of Dy, and only the DFT relaxation tells the two apart. There Dy is trivalent, with its 4f electrons held in the core, so their levels are left out of the gap.", "check_against_measurements": "This method missed its check: for six elements, differences between mean shifts were 0.32 V off, where 0.25 was allowed and predicting no change gives 0.44. That supports a large change's direction, and not its size. The other quantities are unchecked. Measured with Dy alone, in other stacks: about −0.25 V from a 1 nm cap, of which an unknown share reached the interface (Van Elshocht et al., Journal of Vacuum Science and Technology B 27, 209, 2009). No measured shift was compared for Sn.", "limits": "There is no silicon channel, gate metal or fixed charge, and the layer was put at the interface by hand. The potentials have no explicit long-range electrostatics. PET-MAD's energies favour large dipoles more than r²SCAN's do, so it probably exaggerates differences between layers. The slab's free faces can set its gap. The melt's height is fixed by an assumed volume for each oxide, which the added thickness mostly repeats.", "note": "This is one small glass. Its step scatters from glass to glass by 0.6 to 1.2 V, depending on the layer, so only the mean of many is a prediction. A state's shares are as our DFT code divides it among the atoms, and another division would give other shares.", "caution": "Some of these results are doubtful; see the notes after them.", "zero_of_the_shifts": "The blank only adds HfO₂ to HfO₂, which should shift nothing, yet its vacuum step lies 0.26 ± 0.05 V from that of the stack with no layer, for an unknown cause. So the zero of these shifts is unsure by about that much, and those from the blank were mostly more negative than the measured ones. This layer's mean shift is negative from the blank and positive from the stack with no layer, so the calculation doesn't show which way it moves a threshold.", "threshold_shift_of_all_cells_V": {"mean": -0.245, "standard_error": 0.073, "cells": 123, "mean_from_the_stack_with_no_layer": 0.01}, "r2SCAN": {"vacuum_step_hafnia_less_silica_eV": -1.752, "slab_gap_eV": 4.045, "highest_filled_state_shares": {"Si": 0.02, "O": 0.96, "Hf": 0.0, "Dy": 0.0, "Sn": 0.02}, "lowest_empty_state_shares": {"Si": 0.0, "O": 0.4, "Hf": 0.59, "Dy": 0.01, "Sn": 0.0}, "threshold_shift_V": -0.161, "largest_force_left_eV_per_angstrom": 0.096, "dopants": {"Dy": {"effective_coordination_number": 5.17, "oxygen_bond_angstrom": 2.276, "share_of_its_oxygens_on_Si": 0.38, "share_of_its_oxygens_on_Hf": 0.52}, "Sn": {"effective_coordination_number": 4.93, "oxygen_bond_angstrom": 2.015, "share_of_its_oxygens_on_Si": 0.7, "share_of_its_oxygens_on_Hf": 0.2}}, "Si_O_Si_bridges": 42, "oxygens_on_one_Si": 12, "O_O_bonds": 0}, "structure_from_the_learned_potentials": {"cell_angstrom": [10.5, 10.5, 29.0], "elements": "Si Si O O O O Si Si O Si Si Si O O Si O O O O O Si Si Si O Si Si O O Si Si O Si O O O O O Si Si O O O O O O O O O O O Si O Si O O O Si O O O Si O O O O O O O O Si Si O O O O O O O O Hf Hf O Hf Hf O O Hf O O Hf Hf O O O Hf O O O O O O O Hf O O Hf Hf Hf Hf O O Hf Hf O O O Hf Hf O O O O O O Hf O O Hf Hf O O O O Hf O O Hf O O O Hf O Hf O O O O O Dy O O O Dy Dy Sn O O O Dy Dy O O Dy O Sn", "tags": "010100010111011111010101011000001110111100011011101101011010000110011010122222112222222112211212121211111112222112212221112122121212211111221111111111111111111111111", "positions_angstrom": [[0.085, 1.847, 6.183], [1.053, 8.124, 9.18], [5.733, 1.923, 8.846], [4.25, 4.767, 11.82], [9.48, 2.924, 5.552], [9.494, 8.159, 6.123], [8.336, 3.964, 6.179], [1.046, 9.466, 11.94], [6.788, 7.422, 5.893], [3.052, 3.88, 11.176], [6.8, 2.304, 10.041], [1.487, 1.771, 12.471], [6.843, 3.628, 5.604], [3.699, 7.708, 12.4], [4.858, 8.136, 11.309], [2.87, 6.967, 14.672], [3.579, 3.267, 9.751], [0.369, 2.329, 11.474], [8.656, 5.58, 6.074], [8.493, 7.462, 12.68], [0.212, 9.227, 6.474], [0.11, 3.932, 11.19], [4.4, 2.756, 8.451], [9.876, 4.588, 12.456], [8.275, 7.118, 6.555], [8.75, 7.331, 9.619], [1.473, 8.872, 10.524], [4.267, 8.167, 5.112], [3.259, 9.254, 5.862], [3.869, 7.798, 8.23], [1.657, 8.867, 5.751], [5.261, 3.991, 5.865], [1.407, 3.89, 15.205], [8.161, 6.098, 10.458], [9.983, 9.779, 12.082], [4.216, 2.88, 5.24], [6.357, 1.758, 11.561], [6.071, 9.731, 13.353], [7.5, 6.399, 11.876], [2.827, 2.678, 12.297], [1.594, 2.156, 5.634], [10.28, 0.24, 5.987], [2.362, 7.375, 8.658], [4.592, 8.056, 9.707], [6.024, 7.06, 11.685], [8.092, 7.309, 8.175], [8.274, 1.786, 9.502], [1.934, 0.286, 12.059], [6.654, 3.891, 10.387], [3.715, 9.208, 7.432], [1.16, 2.311, 15.4], [8.315, 8.7, 10.438], [5.203, 6.975, 5.791], [7.193, 5.173, 12.87], [8.313, 3.641, 7.759], [5.861, 9.611, 19.658], [8.6, 8.986, 12.03], [0.012, 2.103, 7.785], [10.344, 7.116, 9.517], [4.516, 6.73, 7.231], [3.172, 1.799, 5.911], [5.078, 5.465, 5.165], [3.427, 1.845, 7.522], [1.622, 4.607, 10.985], [9.938, 3.828, 9.711], [3.462, 0.288, 5.355], [4.916, 3.97, 7.478], [5.331, 9.577, 11.891], [5.834, 0.541, 14.313], [9.313, 2.744, 8.653], [2.826, 8.274, 13.726], [0.502, 9.185, 8.093], [8.006, 1.222, 17.932], [4.435, 4.203, 22.075], [1.959, 2.448, 23.833], [4.768, 5.953, 23.887], [10.018, 2.446, 23.888], [1.959, 5.95, 23.834], [8.36, 9.469, 20.038], [9.625, 5.891, 18.216], [3.325, 9.45, 22.36], [7.208, 9.451, 23.832], [5.913, 7.699, 23.462], [0.661, 4.195, 23.463], [4.435, 0.701, 22.076], [1.908, 7.7, 21.874], [0.66, 7.696, 23.462], [3.251, 0.619, 18.404], [5.053, 2.054, 16.663], [0.664, 0.696, 23.463], [8.576, 9.449, 22.36], [10.273, 2.064, 16.284], [5.794, 5.932, 20.012], [9.688, 0.697, 22.075], [4.185, 2.518, 18.466], [7.158, 7.696, 21.875], [0.284, 7.726, 18.095], [1.959, 9.448, 23.833], [2.997, 7.586, 18.204], [7.209, 5.952, 23.834], [4.346, 5.639, 16.379], [3.059, 9.354, 20.238], [7.006, 4.211, 19.755], [5.754, 2.21, 19.726], [3.04, 2.511, 20.216], [1.62, 7.656, 19.762], [1.64, 4.2, 19.775], [3.324, 5.952, 22.36], [5.91, 0.699, 23.462], [4.767, 9.449, 23.887], [7.206, 2.448, 23.832], [4.246, 9.254, 18.509], [9.588, 9.306, 18.331], [10.018, 5.947, 23.885], [1.908, 4.199, 21.877], [8.259, 4.208, 18.148], [8.574, 2.446, 22.361], [8.575, 5.947, 22.36], [4.765, 2.452, 23.888], [5.587, 7.585, 18.159], [0.554, 2.417, 19.936], [7.0, 6.02, 15.463], [9.685, 4.195, 22.076], [8.349, 2.474, 20.202], [3.325, 2.451, 22.36], [7.158, 0.698, 21.876], [0.126, 0.574, 18.314], [5.91, 4.2, 23.464], [9.707, 2.478, 18.389], [7.155, 4.201, 21.877], [8.3, 5.917, 20.186], [1.908, 0.701, 21.875], [9.686, 7.698, 22.073], [6.954, 7.61, 19.761], [8.594, 9.522, 16.484], [3.058, 5.908, 20.198], [7.115, 0.762, 19.732], [2.954, 4.234, 18.175], [4.436, 7.701, 22.074], [10.018, 9.447, 23.887], [1.638, 0.606, 19.769], [0.35, 4.167, 18.121], [4.358, 5.907, 18.478], [5.538, 4.18, 18.288], [3.359, 9.647, 14.355], [0.496, 5.937, 19.857], [8.194, 7.514, 18.165], [5.262, 3.923, 14.128], [6.184, 4.002, 16.124], [0.8, 1.676, 13.939], [0.559, 9.368, 20.008], [7.661, 9.923, 12.955], [6.86, 8.067, 16.296], [8.34, 1.087, 15.652], [4.192, 0.569, 15.538], [5.933, 8.353, 14.236], [5.03, 9.693, 16.719], [10.078, 5.883, 16.229], [8.992, 4.956, 14.459], [1.936, 5.611, 16.205], [1.326, 8.451, 13.158], [7.959, 3.158, 15.148], [4.978, 6.157, 14.104], [2.484, 1.542, 15.939], [5.908, 3.61, 12.266]]}, "structure_after_r2SCAN": {"cell_angstrom": [10.5, 10.5, 29.0], "elements": "Si Si O O O O Si Si O Si Si Si O O Si O O O O O Si Si Si O Si Si O O Si Si O Si O O O O O Si Si O O O O O O O O O O O Si O Si O O O Si O O O Si O O O O O O O O Si Si O O O O O O O O Hf Hf O Hf Hf O O Hf O O Hf Hf O O O Hf O O O O O O O Hf O O Hf Hf Hf Hf O O Hf Hf O O O Hf Hf O O O O O O Hf O O Hf Hf O O O O Hf O O Hf O O O Hf O Hf O O O O O Dy O O O Dy Dy Sn O O O Dy Dy O O Dy O Sn", "tags": "010100010111011111010101011000001110111100011011101101011010000110011010122222112222222112211212121211111112222112212221112122121212211111221111111111111111111111111", "positions_angstrom": [[0.085, 1.847, 6.183], [1.01, 8.046, 9.115], [5.733, 1.923, 8.846], [4.35, 4.572, 11.934], [9.48, 2.924, 5.552], [9.494, 8.159, 6.123], [8.336, 3.964, 6.179], [1.128, 9.216, 12.015], [6.788, 7.422, 5.893], [3.145, 3.745, 11.232], [6.854, 2.184, 9.987], [1.635, 1.507, 12.337], [6.843, 3.628, 5.604], [3.82, 7.412, 12.311], [4.97, 7.886, 11.246], [3.017, 6.521, 14.555], [3.622, 3.263, 9.758], [0.55, 2.099, 11.317], [8.656, 5.58, 6.074], [8.573, 7.2, 12.676], [0.212, 9.227, 6.474], [0.229, 3.717, 11.166], [4.4, 2.756, 8.451], [9.951, 4.281, 12.434], [8.275, 7.118, 6.555], [8.839, 7.172, 9.569], [1.281, 8.668, 10.544], [4.267, 8.167, 5.112], [3.259, 9.254, 5.862], [3.869, 7.798, 8.23], [1.657, 8.867, 5.751], [5.261, 3.991, 5.865], [1.752, 3.481, 15.119], [8.324, 5.914, 10.413], [10.097, 9.571, 12.36], [4.216, 2.88, 5.24], [6.466, 1.542, 11.471], [6.183, 9.389, 13.318], [7.6, 6.153, 11.812], [2.966, 2.427, 12.216], [1.594, 2.156, 5.634], [10.28, 0.24, 5.987], [2.362, 7.375, 8.658], [4.637, 7.964, 9.672], [6.151, 6.81, 11.506], [8.092, 7.309, 8.175], [8.317, 1.706, 9.429], [2.093, -0.005, 12.034], [6.733, 3.757, 10.398], [3.715, 9.208, 7.432], [1.391, 1.932, 15.252], [8.568, 8.526, 10.487], [5.203, 6.975, 5.791], [7.266, 4.943, 12.818], [8.313, 3.641, 7.759], [6.218, 9.09, 19.47], [8.755, 8.737, 12.097], [0.012, 2.103, 7.785], [10.393, 6.904, 9.264], [4.516, 6.73, 7.231], [3.172, 1.799, 5.911], [5.078, 5.465, 5.165], [3.427, 1.845, 7.522], [1.708, 4.461, 11.091], [9.997, 3.754, 9.725], [3.462, 0.288, 5.355], [4.916, 3.97, 7.478], [5.471, 9.299, 11.856], [5.871, 0.206, 14.2], [9.313, 2.744, 8.653], [2.96, 7.864, 13.663], [0.502, 9.185, 8.093], [8.305, 0.726, 17.694], [4.808, 3.659, 21.86], [2.331, 1.903, 23.618], [5.14, 5.408, 23.671], [10.39, 1.901, 23.672], [2.331, 5.406, 23.618], [8.727, 8.956, 19.813], [9.924, 5.37, 18.078], [3.697, 8.905, 22.144], [7.58, 8.907, 23.616], [6.285, 7.154, 23.246], [1.034, 3.651, 23.247], [4.808, 0.156, 21.861], [2.28, 7.156, 21.659], [1.033, 7.152, 23.246], [3.571, 0.096, 18.181], [5.258, 1.615, 16.512], [1.036, 0.152, 23.247], [8.948, 8.904, 22.144], [10.51, 1.66, 16.129], [6.158, 5.429, 19.812], [10.06, 0.153, 21.86], [4.514, 2.027, 18.329], [7.53, 7.152, 21.659], [0.654, 7.169, 17.873], [2.331, 8.904, 23.618], [3.332, 7.076, 18.003], [7.582, 5.407, 23.619], [4.609, 5.193, 16.23], [3.411, 8.828, 20.034], [7.333, 3.684, 19.556], [6.114, 1.685, 19.536], [3.363, 1.961, 20.029], [1.971, 7.131, 19.56], [1.961, 3.673, 19.583], [3.696, 5.408, 22.145], [6.283, 0.154, 23.247], [5.139, 8.904, 23.671], [7.578, 1.904, 23.616], [4.596, 8.731, 18.326], [9.95, 8.763, 18.088], [10.391, 5.402, 23.669], [2.28, 3.655, 21.661], [8.557, 3.685, 17.948], [8.947, 1.902, 22.146], [8.947, 5.403, 22.144], [5.137, 1.908, 23.673], [5.925, 7.084, 17.969], [0.895, 1.88, 19.722], [7.244, 5.583, 15.386], [10.058, 3.65, 21.861], [8.71, 1.929, 19.993], [3.697, 1.907, 22.144], [7.53, 0.154, 21.66], [0.454, 0.052, 18.093], [6.282, 3.656, 23.248], [10.017, 1.957, 18.19], [7.527, 3.656, 21.662], [8.656, 5.388, 19.972], [2.28, 0.157, 21.66], [10.058, 7.154, 21.857], [7.303, 7.112, 19.555], [8.945, 9.043, 16.276], [3.41, 5.387, 20.002], [7.477, 0.236, 19.508], [3.27, 3.722, 18.006], [4.809, 7.156, 21.858], [10.39, 8.902, 23.671], [1.969, 0.081, 19.549], [0.652, 3.666, 17.959], [4.686, 5.409, 18.299], [5.836, 3.675, 18.137], [3.49, 9.179, 14.39], [0.841, 5.423, 19.688], [8.54, 7.031, 17.968], [5.425, 3.529, 14.086], [6.434, 3.514, 15.98], [0.903, 1.414, 13.786], [0.906, 8.836, 19.78], [7.781, 9.661, 13.012], [7.18, 7.643, 16.121], [8.688, 0.628, 15.38], [4.351, 0.11, 15.497], [6.105, 7.971, 14.141], [5.379, 9.259, 16.578], [10.316, 5.383, 16.095], [9.117, 4.601, 14.391], [2.156, 5.225, 16.123], [1.462, 8.109, 13.132], [8.186, 2.7, 14.969], [5.135, 5.767, 14.069], [2.634, 1.057, 15.784], [6.015, 3.346, 12.229]]}, "notes_on_the_results": {"known_limit": "Where our DFT code holds a lanthanide's 4f shell in the core, it uses pslibrary's PAW files with an added f projector. That projector was set by agreement with VASP, so a repeat in VASP isn't wholly independent. "}, "run_times": ["melt and quench of 2 cells with the learned potential PET-MAD, 64 runs (165 atoms): 2,145 to 5,283 s each on 4 vCPUs (AMD EPYC, Intel Xeon).", "r²SCAN relaxation in our DFT code, 126 runs (165 atoms): 118 to 1,327 s each on 16 vCPUs (AMD EPYC, Intel Xeon).", "HSE06 single point in our DFT code, 4 runs (165 atoms): 868 to 1,175 s each on 16 vCPUs (AMD EPYC, Intel Xeon)."]}